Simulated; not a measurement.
{"formula": "Cr2Ti3Sn(PO4)6", "space_group": "P1", "property": "electric field gradients and quadrupole couplings", "method": {"name": "r²SCAN+U (U = 1 eV on Cr and 1.4 eV on Ti)", "program": "dft", "known_error": "In our tests on 74 crystals, none a known magnet or with a U, 83 quadrupole couplings lay typically 10% from the measured ones, but small ones can be far off, and in four salts with nearly degenerate d orbitals Fe's Mössbauer splittings were mostly 1.6 to 3 times too large."}, "notes": ["The gradients are for atoms at rest. Vzz is the tensor's principal value of largest size. A coupling is the size of eQVzz/h, for the isotope's tabulated quadrupole moment Q (Stone, IAEA, INDC(NDS)-0833, 2021). A site's number counts its element's sites in the structure's order.", "Spin–orbit coupling is left out, which can move the gradients at and beside Sn. In our tests it moved some heavy elements' by next to nothing, and Bi's in Bi₂Se₃ by over half.", "The gradients are those of the magnetic state, whose order, uneven filling of the orbitals or slight distortion can give a site a gradient or an asymmetry that the structure's symmetry forbids. Where it makes a site's atoms differ, the largest is given. An NQR line leaves out the hyperfine field of that order, which would split it.", "The remaining notes are on the crystal's structure and ground state.", "In our tests on oxides, the gap in r²SCAN with a U missed measured ones by 0.5 eV on average, and was about as often too wide as too narrow.", "r²SCAN+U can choose the wrong magnetic order, or give one to a crystal that really has none.", "With a U, an order of the d orbitals can distort a crystal far more than it really does."], "caution": "Some of these results are doubtful; see the notes after them.", "values": {"sites": {"Cr1": {"Vzz_1e21_V_per_m2": -9.02, "asymmetry": 0.49, "isotope": "53Cr", "quadrupole_coupling_size_MHz": 32.7, "highest_NQR_line_MHz": 17.0}, "Cr2": {"Vzz_1e21_V_per_m2": -8.38, "asymmetry": 0.54, "isotope": "53Cr", "quadrupole_coupling_size_MHz": 30.4, "highest_NQR_line_MHz": 15.9}, "Ti1": {"Vzz_1e21_V_per_m2": -7.9, "asymmetry": 0.08, "Vzz_axis": "at 63° to its shortest bond (to O)", "isotope": "49Ti", "quadrupole_coupling_size_MHz": 47.2, "highest_NQR_line_MHz": 10.1}, "Ti2": {"Vzz_1e21_V_per_m2": -3.48, "asymmetry": 0.46, "Vzz_axis": "towards a neighbouring O", "isotope": "49Ti", "quadrupole_coupling_size_MHz": 20.8, "highest_NQR_line_MHz": 4.35}, "Ti3": {"Vzz_1e21_V_per_m2": -8.1, "asymmetry": 0.47, "Vzz_axis": "at 56° to its shortest bond (to O)", "isotope": "49Ti", "quadrupole_coupling_size_MHz": 48.3, "highest_NQR_line_MHz": 10.1}, "Sn": {"Vzz_1e21_V_per_m2": -5.65, "asymmetry": 0.5}, "P1": {"Vzz_1e21_V_per_m2": -1.5, "asymmetry": 0.73}, "P2": {"Vzz_1e21_V_per_m2": -1.73, "asymmetry": 0.89}, "P3": {"Vzz_1e21_V_per_m2": -2.0, "asymmetry": 0.49}, "P4": {"Vzz_1e21_V_per_m2": 2.38, "asymmetry": 0.94}, "P5": {"Vzz_1e21_V_per_m2": 1.92, "asymmetry": 0.79}, "P6": {"Vzz_1e21_V_per_m2": -1.7, "asymmetry": 0.95}, "O1": {"Vzz_1e21_V_per_m2": 12.7, "asymmetry": 0.22, "isotope": "17O", "quadrupole_coupling_size_MHz": 7.83, "highest_NQR_line_MHz": 2.33}, "O2": {"Vzz_1e21_V_per_m2": 9.85, "asymmetry": 0.51, "isotope": "17O", "quadrupole_coupling_size_MHz": 6.1, "highest_NQR_line_MHz": 1.75}, "O3": {"Vzz_1e21_V_per_m2": 10.6, "asymmetry": 0.7, "isotope": "17O", "quadrupole_coupling_size_MHz": 6.57, "highest_NQR_line_MHz": 1.83}, "O4": {"Vzz_1e21_V_per_m2": 9.97, "asymmetry": 0.06, "isotope": "17O", "quadrupole_coupling_size_MHz": 6.17, "highest_NQR_line_MHz": 1.85}, "O5": {"Vzz_1e21_V_per_m2": 9.25, "asymmetry": 0.05, "isotope": "17O", "quadrupole_coupling_size_MHz": 5.73, "highest_NQR_line_MHz": 1.72}, "O6": {"Vzz_1e21_V_per_m2": 9.47, "asymmetry": 0.75, "isotope": "17O", "quadrupole_coupling_size_MHz": 5.86, "highest_NQR_line_MHz": 1.61}, "O7": {"Vzz_1e21_V_per_m2": 9.82, "asymmetry": 0.56, "isotope": "17O", "quadrupole_coupling_size_MHz": 6.08, "highest_NQR_line_MHz": 1.73}, "O8": {"Vzz_1e21_V_per_m2": 9.67, "asymmetry": 0.06, "isotope": "17O", "quadrupole_coupling_size_MHz": 5.99, "highest_NQR_line_MHz": 1.8}, "O9": {"Vzz_1e21_V_per_m2": 9.33, "asymmetry": 0.09, "isotope": "17O", "quadrupole_coupling_size_MHz": 5.77, "highest_NQR_line_MHz": 1.73}, "O10": {"Vzz_1e21_V_per_m2": 9.76, "asymmetry": 0.56, "isotope": "17O", "quadrupole_coupling_size_MHz": 6.04, "highest_NQR_line_MHz": 1.72}, "O11": {"Vzz_1e21_V_per_m2": 9.32, "asymmetry": 0.43, "isotope": "17O", "quadrupole_coupling_size_MHz": 5.77, "highest_NQR_line_MHz": 1.67}, "O12": {"Vzz_1e21_V_per_m2": 9.34, "asymmetry": 0.03, "isotope": "17O", "quadrupole_coupling_size_MHz": 5.78, "highest_NQR_line_MHz": 1.73}, "O13": {"Vzz_1e21_V_per_m2": 10.0, "asymmetry": 0.19, "isotope": "17O", "quadrupole_coupling_size_MHz": 6.21, "highest_NQR_line_MHz": 1.85}, "O14": {"Vzz_1e21_V_per_m2": 9.43, "asymmetry": 0.32, "isotope": "17O", "quadrupole_coupling_size_MHz": 5.83, "highest_NQR_line_MHz": 1.72}, "O15": {"Vzz_1e21_V_per_m2": 9.4, "asymmetry": 0.81, "isotope": "17O", "quadrupole_coupling_size_MHz": 5.82, "highest_NQR_line_MHz": 1.59}, "O16": {"Vzz_1e21_V_per_m2": 12.8, "asymmetry": 0.22, "isotope": "17O", "quadrupole_coupling_size_MHz": 7.93, "highest_NQR_line_MHz": 2.36}, "O17": {"Vzz_1e21_V_per_m2": 9.41, "asymmetry": 0.09, "isotope": "17O", "quadrupole_coupling_size_MHz": 5.82, "highest_NQR_line_MHz": 1.74}, "O18": {"Vzz_1e21_V_per_m2": -10.2, "asymmetry": 0.91, "isotope": "17O", "quadrupole_coupling_size_MHz": 6.33, "highest_NQR_line_MHz": 1.7}, "O19": {"Vzz_1e21_V_per_m2": 9.72, "asymmetry": 0.51, "isotope": "17O", "quadrupole_coupling_size_MHz": 6.02, "highest_NQR_line_MHz": 1.73}, "O20": {"Vzz_1e21_V_per_m2": 12.6, "asymmetry": 0.2, "isotope": "17O", "quadrupole_coupling_size_MHz": 7.82, "highest_NQR_line_MHz": 2.33}, "O21": {"Vzz_1e21_V_per_m2": 9.28, "asymmetry": 0.04, "isotope": "17O", "quadrupole_coupling_size_MHz": 5.75, "highest_NQR_line_MHz": 1.72}, "O22": {"Vzz_1e21_V_per_m2": 9.53, "asymmetry": 0.32, "isotope": "17O", "quadrupole_coupling_size_MHz": 5.9, "highest_NQR_line_MHz": 1.74}, "O23": {"Vzz_1e21_V_per_m2": 9.88, "asymmetry": 0.99, "isotope": "17O", "quadrupole_coupling_size_MHz": 6.11, "highest_NQR_line_MHz": 1.62}, "O24": {"Vzz_1e21_V_per_m2": 9.17, "asymmetry": 0.08, "isotope": "17O", "quadrupole_coupling_size_MHz": 5.67, "highest_NQR_line_MHz": 1.7}}}, "structure": {"cell": {"a": 8.489, "b": 8.494, "c": 8.68, "alpha": 118.42, "beta": 91.64, "gamma": 118.94}, "sites": [["Cr", "1a", 0, 0, 0], ["Cr", "1a", 0.4937, 0.0066, 0.5053], ["Ti", "1a", 0.135, 0.7203, 0.8604], ["Ti", "1a", 0.3477, 0.3009, 0.6514], ["Ti", "1a", 0.6381, 0.7241, 0.3629], ["Sn", "1a", 0.8492, 0.2954, 0.147], ["P", "1a", 0.043, 0.8103, 0.2606], ["P", "1a", 0.2431, 0.5229, 0.4688], ["P", "1a", 0.443, 0.2208, 0.9635], ["P", "1a", 0.5438, 0.7983, 0.0387], ["P", "1a", 0.7325, 0.4901, 0.5411], ["P", "1a", 0.9487, 0.2179, 0.7571], ["O", "1a", 0.0115, 0.5929, 0.2004], ["O", "1a", 0.055, 0.8402, 0.098], ["O", "1a", 0.0839, 0.3389, 0.2765], ["O", "1a", 0.1089, 0.2017, 0.6901], ["O", "1a", 0.1752, 0.6312, 0.6168], ["O", "1a", 0.2389, 0.9857, 0.4216], ["O", "1a", 0.2505, 0.0406, 0.9478], ["O", "1a", 0.3091, 0.4056, 0.5149], ["O", "1a", 0.3928, 0.8322, 0.999], ["O", "1a", 0.4021, 0.6976, 0.4482], ["O", "1a", 0.417, 0.1903, 0.7728], ["O", "1a", 0.4899, 0.4357, 0.12], ["O", "1a", 0.4982, 0.5787, 0.878], ["O", "1a", 0.5626, 0.826, 0.2261], ["O", "1a", 0.5741, 0.3152, 0.5657], ["O", "1a", 0.6026, 0.1865, 0.9847], ["O", "1a", 0.6646, 0.6052, 0.5002], ["O", "1a", 0.7442, 0.9724, 0.0525], ["O", "1a", 0.7542, 0.0437, 0.5989], ["O", "1a", 0.7826, 0.3611, 0.3805], ["O", "1a", 0.888, 0.8314, 0.3259], ["O", "1a", 0.8967, 0.6616, 0.7264], ["O", "1a", 0.9445, 0.18, 0.9175], ["O", "1a", 0.9879, 0.4379, 0.8302]], "relaxed_in": "r²SCAN+U (U = 1 eV on Cr and 1.4 eV on Ti)", "starting_structure": "a calculated one from the Materials Project"}, "ground_state": {"method": "r²SCAN+U", "program": "dft", "energy_above_hull_meV_per_atom": 58, "magnetic_order": "ferrimagnetic", "kind_of_order_is_decided_in_this_method": false}, "notes_on_the_results": {"notes": ["Where the asymmetry is near 1, Vzz's sign and axis say little.", "The remaining notes are on the crystal's structure and ground state.", "The crystal's relaxation began in space group R3 with 36 atoms in the primitive cell, and didn't keep that symmetry.", "The magnetic order is undecided, since the lowest states are too close to rank with confidence.", "The electrons with a U may settle in several states, and this is the lowest that a search found in this cell."]}, "run_times": {"this_property": ["r²SCAN+U single point with electric field gradients (36 atoms, 144 k-points, spin-polarised): 4.1 min on 16 vCPUs (AMD EPYC)."]}}